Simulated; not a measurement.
{"material": "amorphous Hf₅₃La₁₉Y₁₉Si₉ oxide", "nominal_atomic_percent": {"Hf": 18.86, "La": 6.76, "O": 64.41, "Si": 3.2, "Y": 6.76}, "how_its_cells_were_made": "The learned potential PET-MAD-S 1.6 cooled 6 melts of about 101 atoms (starting temperature 4000 to 4500 K) at 89 to 99 K/ps, with its pressure corrected to DFT's, to 45% of their starting temperature, and then to 300 K in a few ps. VASP, in r²SCAN+rVV10 without spin, then relaxed each glass's atoms and volume at 0 K. Springs kept the hot anions from pairing. So fast a quench leaves more disorder than a real glass has, and the composition may really crystallise or unmix.", "cell": "Number 3 of 6. One cell's values scatter about the glass's.", "atoms_in_the_cell": {"Hf": 19, "La": 7, "O": 65, "Si": 3, "Y": 7}, "structure": {"method": "A learned potential's quench, last relaxed in r²SCAN+rVV10 by our DFT code.", "cubic_cell_side_angstrom": 11.1, "positions_angstrom": {"Hf": [[4.37, 6.93, 8.05], [8.04, 0.77, 5.77], [6.38, 4.28, 10.79], [11.09, 0.77, 3.57], [3.62, 1.03, 1.99], [8.62, 10.69, 8.93], [5.22, 9.82, 7.64], [8.97, 3.38, 3.71], [3.09, 4.04, 7.58], [8.55, 4.52, 7.33], [8.25, 9.51, 1.4], [3.39, 1.69, 9.87], [6.62, 1.05, 0.43], [0.35, 0.11, 0.35], [9.28, 2.89, 10.36], [3.74, 4.98, 4.54], [3.45, 5.43, 10.8], [9.68, 7.59, 7.68], [6.43, 2.12, 8.29]], "La": [[3.4, 1.16, 6.08], [1.45, 9.68, 8.64], [1.98, 8.93, 5.31], [5.79, 9.55, 3.77], [0.39, 5.16, 9.25], [4.39, 9.16, 0.38], [0.12, 1.88, 6.9]], "O": [[8.49, 7.56, 5.98], [4.78, 2.76, 7.53], [5.27, 8.5, 9.29], [3.22, 7.23, 0.57], [3.89, 5.76, 6.47], [9.6, 3.95, 5.53], [5.99, 7.78, 6.92], [3.17, 3.74, 9.62], [4.9, 4.83, 0.94], [5.54, 2.18, 1.86], [1.74, 5.01, 0.58], [7.36, 10.22, 10.71], [8.79, 8.02, 2.68], [10.5, 4.74, 3.07], [7.68, 2.91, 0.59], [2.72, 6.07, 8.88], [2.85, 2.37, 0.7], [7.05, 5.42, 6.3], [3.18, 3.42, 5.63], [4.47, 1.52, 3.89], [7.83, 4.84, 2.95], [7.93, 1.34, 9.73], [2.03, 4.71, 3.53], [4.27, 0.17, 8.54], [9.39, 0.28, 7.18], [3.86, 6.71, 3.44], [10.96, 2.01, 10.97], [10.45, 10.76, 9.63], [7.89, 10.15, 4.78], [1.41, 0.82, 2.05], [10.3, 5.8, 7.09], [8.5, 6.17, 8.72], [7.7, 2.59, 6.82], [10.08, 4.51, 0.07], [6.25, 8.29, 1.51], [2.1, 0.14, 10.34], [7.13, 2.17, 4.12], [5.36, 5.8, 9.55], [9.92, 10.63, 1.63], [7.37, 5.87, 0.45], [0.02, 8.57, 6.72], [8.24, 8.82, 8.46], [9.62, 1.44, 4.84], [5.29, 4.09, 3.68], [1.63, 10.8, 6.7], [4.62, 0.4, 0.3], [2.24, 2.04, 8.09], [1.18, 4.28, 7.11], [6.79, 0.13, 7.53], [1.21, 1.69, 4.78], [7.43, 3.82, 9.06], [9.18, 8.22, 11.08], [5.49, 2.38, 10.16], [4.62, 10.16, 5.74], [9.99, 3.38, 8.53], [6.98, 10.96, 2.07], [3.33, 8.59, 7.54], [0.78, 9.21, 0.09], [0.25, 10.01, 4.17], [0.06, 6.96, 1.01], [6.41, 7.26, 4.38], [10.13, 2.27, 2.48], [11.04, 7.57, 9.4], [3.78, 10.16, 2.5], [0.67, 7.21, 4.27]], "Si": [[6.96, 6.97, 5.87], [10.81, 8.03, 10.98], [5.7, 2.53, 3.44]], "Y": [[0.31, 5.17, 5.14], [1.86, 6.58, 2.31], [6.05, 6.14, 2.46], [0.8, 3.32, 1.57], [9.72, 8.66, 4.5], [9.28, 5.96, 1.66], [7.22, 7.45, 9.93]]}}, "density": {"method": "The volume that VASP's r²SCAN+rVV10 gave after the learned potential's quench.", "known_error": "It was 4% from the measured density (root mean square) in 45 oxide glasses and dense films.", "g_per_cm3": 7.42}, "thermal_conductivity": {"method": "Calculated by the harmonic theory of Allen and Feldman, in r²SCAN+rVV10 without spin, by our plane-wave PAW DFT code. That relaxed the cell's atoms again at its volume, to 0.003 eV/Å, and found its force constants by perturbation theory, at 500 eV and Γ. They were interpolated to 4×4×4 wavevectors, with the long-ranged forces of the Born charges. A mode's diffusivity sums its couplings to the others by the heat flux, and we gave that sum's delta function a Gaussian's standard deviation of 1 meV, which is four spacings of the lower half of the modes. The modes have Bose–Einstein statistics, and the structure is frozen at every temperature. Anharmonicity, the long free paths of sound waves, any electrons' heat and a film's interfaces are left out.", "known_error": "It usually reads low, and it failed its check on films. For about 55 bulk oxide glasses at room temperature, it gave a median 0.8 of the measured value, and 0.65 to 1.1 for eight in ten. About a quarter of those were measured as diffusivities, which we multiplied by our own heat capacities. For 19 oxide and nitride films the median was 0.8 too, but that range was 0.5 to 1.6, and it predicted the changes between one laboratory's films no better than assuming none. In–Zn and In–Ga–Zn oxides read 0.45 to 0.75, and no oxide of Hf or Zr could be checked. Other temperatures are nearly unchecked, and the cold values can be much lower still, as Si₃N₄'s was at 100 K.", "at_300_k_w_per_m_k": 0.804, "along_x_y_and_z_at_300_k_w_per_m_k": [0.766, 0.852, 0.794], "by_temperature_w_per_m_k": {"100 K": 0.426, "150 K": 0.575, "200 K": 0.68, "250 K": 0.753, "300 K": 0.804, "400 K": 0.866, "500 K": 0.899, "600 K": 0.919}}, "dielectric_response": {"method": "Perturbation theory in r²SCAN+rVV10 by our DFT code, on a shifted 2×2×2 mesh, with the ions' part from the harmonic modes at Γ. One soft mode can dominate that part in a cell.", "known_error": "These weren't themselves checked against measurements. In 356 oxide cells both constants were a median 2% above those of a method in VASP, whose static constant erred by about 25% against measured oxides. That one was 1.6 to 1.8 times too high for five of nine films with much La or Zr, and only 0.4 to 0.6 of the four highest measured constants, those of Nb₂O₅, SrTa₂O₆, LaLuO₃ and a bismuth borate.", "electronic_dielectric_constant": 4.07, "static_dielectric_constant": 22.8, "mean_born_charges_e": {"Hf": 4.83, "La": 4.17, "O": -2.44, "Si": 3.51, "Y": 3.89}}, "run_times": ["r²SCAN+rVV10 relaxation, perturbation theory with a field and Allen–Feldman sums in our DFT code (101 atoms): 941 s on 16 vCPUs (AMD EPYC)."]}